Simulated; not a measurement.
{"formula": "ScRhIn2", "space_group": "Cmcm", "property": "plasma frequency and Fermi velocity", "method": {"name": "r²SCAN", "program": "The DFT code and BoltzTraP2 26.3.1", "known_error": "In our tests on 28 metals, its plasma frequencies missed the measured ones by 13% in the median and were mostly too high, most of all in the magnets Fe and FeSn, at 1.7 and 2.6 times the measured."}, "notes": ["BoltzTraP2 interpolated the bands from 560 irreducible k-points. The sums over the Fermi surface are at 300 K, without spin–orbit coupling. The plasma frequency is Drude's, unscreened. All electrons are taken to have one mean free path λ, which isn't calculated. Correlations that make electrons heavier are left out."], "structure": {"cell": {"a": 3.716, "b": 10.033, "c": 8.664}, "sites": [["Sc", "4c", 0, 0.0712, 0.25], ["Rh", "4c", 0, 0.7638, 0.25], ["In", "8f", 0, 0.3606, 0.0455]], "relaxed_in": "r²SCAN", "starting_structure": "a calculated one from the Alexandria database"}, "values": {"plasma_frequency_eV": 4.33, "rms_fermi_velocity_1e5_m_per_s": 5.4, "resistivity_times_mean_free_path_1e-16_ohm_m2": 15.1, "lowest_plasma_frequency_eV": 4.0, "highest_plasma_frequency_eV": 4.62, "resistivity_times_mean_free_path_along_best_axis_1e-16_ohm_m2": 13.4, "resistivity_times_mean_free_path_along_worst_axis_1e-16_ohm_m2": 17.3}, "ground_state": {"method": "r²SCAN", "program": "dft", "energy_above_hull_meV_per_atom": 44, "magnetic_order": "none"}, "notes_on_the_results": {"notes": ["The plasma frequency is 4.62 eV along c, 4.35 along b and 4.00 along a, with a root mean square of 4.33. On their own k-mesh, these sums have 0.50 states per eV and atom at the Fermi level.", "The resistivity times λ is 13.4 × 10⁻¹⁶ Ω m² along c, 15.0 along b and 17.3 along a, with a harmonic mean of 15.1."]}, "run_times": {"this_property": ["r²SCAN single point with band energies (8 atoms, 288 k-points, bands at 96 k-points): 22 s on 4 vCPUs (Intel Xeon).", "r²SCAN single point with band energies, 4 runs (8 atoms, 288 k-points): from 7 s (bands at 238 k-points) to 11 s (bands at 560 k-points) on 16 vCPUs (AMD EPYC), summing to 37 s.", "BoltzTraP2, band interpolation and Boltzmann transport, 3 runs (8 atoms): from 5 s (4 bands, 96 irreducible k-points) to 5 s (4 bands, 560 irreducible k-points) on 4 vCPUs (Intel Xeon), summing to 15 s.", "Together these used 12 vCPU-minutes."]}}